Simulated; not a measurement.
{"material": "Ia-3 La₂O₃(110) on Im-3m Ta(110)", "what": "A dielectric film's permittivity, and the inverse capacitance of its ideal interface, calculated in r²SCAN+rVV10", "check_against_measurements": "The interface capacitance from this method failed its check against measurements, so it is only an ideal, abrupt interface's and shouldn't be taken for a real device's. On six measured capacitors it did worse than guessing, being about 60 m²/F too low for two of amorphous Al₂O₃, for which sapphire stood in, and from 7 too low to 9 too high for the others. The permittivities were far better than guessing, but also missed the bars that were set beforehand: the static one through a few crystals with soft modes, and the electronic one narrowly.", "cell": {"method": "Both lattices are from r²SCAN+rVV10 in VASP, and the electrode is strained to fit the film. This is the pair's smallest fit, whose faces needn't be those that would grow. The learned potential PET-MAD, with D3's dispersion, relaxed 32 placings and chose the endings and how the two lie. r²SCAN+rVV10 in our DFT code then relaxed the stack to 0.01 eV/Å, within any symmetry that it nearly had, and with the electrode's last 3 Å held where that potential left it. The DFT runs have no spin. It wasn't searched for unstable modes, and nothing tests whether the two would react.", "film": {"bulk_lattice_lengths_A": [11.335, 11.335, 11.335], "atoms": 140, "thickness_between_outer_atoms_A": 26.5, "plane_at_the_interface_before_relaxing": "4 O and 3 La"}, "electrode": {"bulk_lattice_lengths_A": [3.294, 3.294, 3.294], "atoms": 60, "thickness_between_outer_atoms_A": 9.8, "plane_at_the_interface_before_relaxing": "12 Ta", "strain_in_the_plane": "−0.7% and −0.7%"}, "shortest_distance_across": "1.98 Å, from the electrode's Ta to the film's O"}, "with_frozen_ions": {"method": "r²SCAN+rVV10, with electrons and then holes drawn in by a charged sheet over the film. The ions are frozen.", "program": "our DFT code", "no_value": "The gate changed the filling of the film's own levels by more than our limit, which is 2% of the added carriers, with both electrons and holes. That says nothing of a real stack's leakage, since this functional's gaps are too narrow and the levels may belong to the film's cut faces."}, "bulk_crystal": {"method": "The dielectric response of the film's bulk crystal in r²SCAN+rVV10, along the film's normal, at 0 K and in a fixed cell", "program": "our DFT code", "known_error": "Against measurements, the electronic value was 5% too high on average (41 crystals). The static one was a median of 5% off (43), but up to 60% too high where a mode is soft, and over three times too high in rutile.", "pressure_at_this_lattice_GPa": 0.3, "static_permittivity": 16.6, "electronic_permittivity": 4.03}, "structure": {"about": "As relaxed above. The first 140 atoms are the film's.", "cell_in_the_plane_A": [[9.816, 0.0], [-3.272, 9.255]], "symbols": "La O O O La La O O O La O La O O La La O O La O La O O O La La O O O La O La O O La La O O La O La O O O La La O O O La O La O O La La O O La O La O O O La La O O O La O La O O La La O O La O La O O O La La O O O La O La O O La La O O La O La O O O La La O O O La O La O O La La O O La O La O O O La La O O O La O La O O La La O O La O Ta Ta Ta Ta Ta Ta Ta Ta Ta Ta Ta Ta Ta Ta Ta Ta Ta Ta Ta Ta Ta Ta Ta Ta Ta Ta Ta Ta Ta Ta Ta Ta Ta Ta Ta Ta Ta Ta Ta Ta Ta Ta Ta Ta Ta Ta Ta Ta Ta Ta Ta Ta Ta Ta Ta Ta Ta Ta Ta Ta", "positions_A": "8.38 0.96 44.00; 2.55 3.92 43.89; -0.99 5.56 43.96; 0.89 0.87 43.82; -1.88 7.80 43.79; 4.68 3.19 43.77; 0.35 8.11 43.50; 5.43 8.07 43.61; 6.08 1.33 43.67; 1.29 5.90 43.60; 5.69 4.54 42.25; 1.44 2.44 42.23; 8.75 2.24 42.13; 2.67 7.03 41.97; 1.66 9.23 41.98; 8.12 4.61 41.94; 3.84 2.19 41.87; -2.30 6.97 41.66; 5.02 6.81 41.66; 0.70 4.74 41.64; 5.07 3.32 40.09; 0.53 8.09 40.03; 1.04 1.35 40.06; 5.97 1.03 39.94; 8.35 1.42 39.89; 1.77 6.05 39.88; 5.46 8.31 39.81; 7.39 3.73 39.74; 4.13 5.51 39.72; -1.84 8.25 39.68; 0.86 4.62 38.18; 4.70 0.12 38.13; 4.03 2.54 38.10; 7.31 6.66 37.98; 1.61 2.32 37.90; 4.88 6.94 37.89; 2.46 7.23 37.79; 9.01 2.09 37.68; -1.48 4.50 37.66; 2.34 0.02 37.59; 1.79 5.65 36.11; 5.62 8.35 36.03; 5.62 0.89 36.02; 4.29 5.58 35.94; 4.69 3.20 35.87; -1.85 7.84 35.89; 7.07 3.61 35.81; 2.20 3.31 35.74; -0.58 5.80 35.72; 7.97 1.29 35.65; -0.81 9.19 34.17; 4.69 7.07 34.10; 2.20 6.89 34.08; -0.58 2.44 33.96; -1.67 4.63 33.88; 4.88 0.00 33.88; 7.07 6.81 33.78; 4.29 2.36 33.65; 1.79 2.18 33.64; 7.30 0.07 33.57; -1.48 7.97 32.10; 7.07 3.46 32.02; 4.29 5.95 32.00; -0.58 5.64 31.94; 1.79 6.05 31.86; 8.34 1.42 31.87; 2.20 3.68 31.79; 0.87 8.37 31.72; 0.87 0.90 31.70; 4.69 3.60 31.63; 4.14 9.25 30.16; 7.97 4.76 30.10; -2.52 7.17 30.08; 4.02 2.02 29.94; 4.88 6.94 29.86; 1.61 2.32 29.85; -0.81 2.61 29.76; 2.46 6.72 29.64; 1.80 9.13 29.63; 5.62 4.64 29.55; 8.34 1.03 28.08; 2.34 3.73 28.00; -0.92 5.52 28.01; 1.02 0.96 27.91; -1.85 7.84 27.87; 4.69 3.21 27.85; 0.53 8.25 27.78; 5.47 7.94 27.71; 5.97 1.18 27.70; 1.43 5.92 27.62; 5.72 4.56 26.13; 1.42 2.45 26.05; 8.75 2.26 26.04; 2.71 7.06 25.93; 4.90 0.00 25.86; -1.67 4.62 25.88; 3.80 2.19 25.73; -2.26 6.97 25.67; 5.07 6.82 25.61; 0.74 4.71 25.53; 5.06 3.36 24.05; 0.55 8.07 24.04; 1.00 1.37 23.95; 5.97 1.04 23.92; 8.36 1.44 23.80; 1.81 6.04 23.82; 5.47 8.33 23.77; 7.43 3.75 23.70; 4.16 5.56 23.64; -1.84 8.25 23.66; 0.93 4.61 22.10; 4.69 0.16 22.12; 4.04 2.58 21.99; 7.27 6.67 21.95; 1.63 2.28 21.74; 4.87 6.98 21.81; 2.46 7.28 21.70; 9.02 2.09 21.52; -1.42 4.53 21.69; -0.91 9.21 21.72; 1.85 5.71 19.98; 5.59 8.38 19.85; 5.68 0.96 20.05; 4.32 5.65 19.83; 4.74 3.29 19.77; -1.87 7.91 19.90; 7.12 3.68 19.81; 2.23 3.45 19.65; -0.51 5.92 19.80; 7.90 1.30 19.47; 2.41 0.47 18.94; 4.80 7.10 17.93; 2.15 6.90 17.77; -0.85 2.43 17.60; -1.52 4.71 18.06; 1.32 9.15 18.21; -2.37 6.90 17.65; 4.41 2.24 17.61; 1.74 2.24 17.72; 3.69 9.29 17.53; 8.27 2.27 6.00; 6.64 2.27 8.22; 8.25 2.26 10.57; 6.64 2.26 13.10; 8.58 2.33 15.60; 6.63 4.58 6.00; 5.00 4.59 8.22; 6.65 4.59 10.57; 4.98 4.57 12.88; 6.60 4.47 15.09; 5.00 6.90 6.00; 3.36 6.90 8.22; 4.99 6.90 10.53; 3.35 6.91 12.88; 4.96 6.92 14.98; 3.36 9.21 6.00; 1.73 9.21 8.22; 3.34 9.22 10.61; 1.77 9.22 12.99; 6.73 0.05 15.55; 5.00 2.27 6.00; 3.36 2.27 8.22; 5.02 2.28 10.59; 3.40 2.24 12.86; 4.75 2.25 15.66; 3.36 4.58 6.00; 1.73 4.59 8.22; 3.37 4.59 10.55; 1.74 4.60 12.86; 3.35 4.62 15.12; 1.72 6.90 6.00; 0.09 6.90 8.22; 1.72 6.89 10.59; 0.09 6.92 13.05; 1.91 6.87 15.77; 0.09 9.21 6.00; -1.54 9.21 8.22; 0.12 9.20 10.58; -1.55 9.21 12.84; 0.10 9.03 15.09; 1.72 2.27 6.00; 0.09 2.27 8.22; 1.74 2.27 10.52; 0.08 2.28 12.85; 1.75 2.31 14.93; 0.09 4.58 6.00; -1.54 4.59 8.22; 0.08 4.59 10.56; -1.57 4.58 12.89; 0.06 4.78 15.05; -1.55 6.90 6.00; 6.64 6.90 8.22; -1.53 6.91 10.57; 6.63 6.90 12.86; -1.93 6.94 15.69; -3.18 9.21 6.00; 5.00 9.21 8.22; -3.18 9.21 10.53; 4.98 9.24 12.88; -3.19 9.24 15.03"}, "run_times": ["structure search with the learned potential PET-MAD and D3 (200 atoms): 344 s on 16 vCPUs (AMD EPYC).", "r²SCAN+rVV10 relaxation of the stack in our DFT code (200 atoms): 1,375 s on 32 vCPUs (AMD EPYC).", "r²SCAN+rVV10 gating of the stack with frozen ions in our DFT code, 2 runs (200 atoms): 1,192 to 1,211 s each on 60 vCPUs (AMD EPYC).", "r²SCAN+rVV10 dielectric response of the bulk crystal in our DFT code (40 atoms): 202 s on 32 vCPUs (AMD EPYC)."]}